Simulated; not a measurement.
{"formula": "Zr2V3Mn", "space_group": "R-3m", "property": "magnetic ordering temperature, exchange couplings and magnons", "method": {"name": "r²SCAN linear response, with a classical Monte Carlo", "program": "The DFT code and UppASD 6.0.2"}, "notes": ["The spins are turned slightly, with all the electrons free to relax, and the energy is mapped on E = −Σ J e·e over pairs of unit vectors, so a positive J favours parallel spins.", "The Curie–Weiss temperature is much rougher than an ordering temperature, and can have the wrong sign where couplings compete.", "A coupling's neighbours are the number of such pairs that an atom of its first site has, on average.", "The remaining notes are on the crystal's structure and ground state.", "r²SCAN can give a metal moments that are too large, or that the real one lacks, and can choose the wrong order."], "caution": "Some of these results are doubtful; see the notes after them.", "values": {"curie_temperature_K": 593, "mean_field_temperature_K": 1100, "curie_weiss_temperature_K": -1680, "model_keeps_the_order": true, "magnon_bandwidth_meV": 575, "spin_wave_stiffness_meV_Å2": 2240, "exchange_stiffness_pJ_per_m": 15, "mean_spins_with_what_they_induce_μB": {"V": 1.09, "Mn": 1.55}, "chief_couplings": [{"pair": "V–Mn", "distance_Å": 2.58, "neighbours": 2, "spins": "opposed", "J_meV": -97.4}, {"pair": "V–Mn", "distance_Å": 4.53, "neighbours": 4, "spins": "opposed", "J_meV": -5.6}, {"pair": "V–V", "distance_Å": 2.63, "neighbours": 4, "spins": "parallel", "J_meV": -33.6}, {"pair": "V–V", "distance_Å": 4.56, "neighbours": 4, "spins": "parallel", "J_meV": 4.7}, {"pair": "V–V", "distance_Å": 5.17, "neighbours": 4, "spins": "parallel", "J_meV": 6.6}, {"pair": "V–V", "distance_Å": 5.17, "neighbours": 2, "spins": "parallel", "J_meV": 0.9}, {"pair": "Mn–Mn", "distance_Å": 5.17, "neighbours": 6, "spins": "parallel", "J_meV": -20.6}]}, "structure": {"cell": {"a": 5.261, "c": 12.534}, "sites": [["Zr", "6c", 0, 0, 0.3749], ["V", "9d", 0.5, 0, 0.5], ["Mn", "3a", 0, 0, 0]], "relaxed_in": "r²SCAN", "starting_structure": "a calculated one from the Alexandria database"}, "ground_state": {"method": "r²SCAN", "program": "dft", "energy_above_hull_meV_per_atom": null, "magnetic_order": "ferrimagnetic"}, "notes_on_the_results": {"notes": ["In this calculation it is a metal. The moment on Zr (0.24 μB) counts as induced, and not as a spin. Induced moments are by Hirshfeld's partitioning.", "All of one atom's couplings add up to: V +143, Mn +536 meV. In such a sum each counts as positive where it favours this order. The model fades them out between 12 and 24 Å, and each sum is of the faded ones, though the chief couplings are given whole. In the model, parallel spins lie 315 meV per spin above this order, with the structure held.", "In the model this order is stable against every small turn, so no spiral, canting or other order lies lower.", "Pairs with the small moments of V carry 92% of the couplings. Such moments change their size as they turn, which the model leaves out, so the temperatures are rough. Couplings that oppose this order cancel 43% of those that favour it. The Monte Carlo's figure is sensitive to errors in that share. In a ferrimagnet the Curie–Weiss temperature describes only the susceptibility far above the transition, and says little about the transition itself.", "The magnons are from linear spin-wave theory without anisotropy. Their stiffness is the geometric mean of three principal values that run from 2000 to 2900 meV Å². The higher magnons would be broadened by the electrons' spin flips.", "The response is on a k-mesh of 1,024 points, with a smearing of 0.1 eV.", "A metal's distant couplings converge slowly. In our test on 142 metals of up to 16 atoms, by the force theorem, a k-mesh 1.5 times as fine, with the couplings faded out by 36 Å, changed the mean-field temperature by a median 1%. It changed those stiffnesses and magnon speeds that we would give as values by a median 3%, and one in ten by over 14%, and it reversed the order's stability against small turns in 9 of the metals.", "The remaining notes are on the crystal's structure and ground state.", "The energy above the hull isn't given, since it didn't pass our checks."]}, "run_times": {"this_property": ["r²SCAN single point (6 atoms, 175 k-points, spin-polarised, light settings): 10 s on 4 vCPUs (AMD EPYC).", "r²SCAN single point with exchange couplings (6 atoms, 1,024 k-points, spin-polarised): 10 min on 8 vCPUs (Intel Xeon).", "UppASD, classical Heisenberg Monte Carlo temperature scan with the model's ground state and spin waves (4 spins and 4,612 couplings per cell, supercells of some thousands of spins): 6.4 min on 4 vCPUs (AMD EPYC).", "Together these used 1.8 vCPU-hours."]}}